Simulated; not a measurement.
{"formula": "NaCdInBr6", "space_group": "P312", "property": "effective masses", "method": {"name": "r²SCAN+rVV10 without spin–orbit coupling or phonons, as the bare bands' conductivity masses, averaged over each edge's carriers at 300 K", "program": "The DFT code and BoltzTraP2 26.3.1", "known_error": "We have no test on bands as narrow as its holes', whose masses depend strongly on the functional, and whose real carriers often hop as small polarons, while in our tests the electrons' masses of 12 semiconductors were 8% off HSE06's."}, "notes": ["A carrier's mass is the harmonic mean over directions.", "The distance to the next band is the least at one k-point, among the states within 0.1 eV of the edge.", "Spin–orbit coupling on its heavy atoms can change the masses markedly.", "Coordinates of k are in the reciprocal axes of the conventional cell.", "The remaining notes are on the crystal's structure and ground state.", "The gap of a halide in r²SCAN+rVV10 is typically 25 to 35% too narrow, by our tests."], "values": {"electron_mass_mₑ": 0.41, "electron_masses_by_direction_mₑ": {"in the ab plane": 0.43, "along c": 0.38}, "electron_density_of_states_mass_mₑ": 0.39, "effective_density_of_conduction_states_at_300_K_per_cm3": 6.2e+18, "conduction_bottom_at": "Γ", "distance_to_the_next_conduction_band_eV": 1.29, "hole_mass_mₑ": 4.7, "hole_masses_by_direction_mₑ": {"in the ab plane": 5.8, "along c": 3.5}, "hole_density_of_states_mass_mₑ": 15, "effective_density_of_valence_states_at_300_K_per_cm3": 1.4e+21, "valence_top_at": "near k = (0.13, 0.13, 0.29)", "distance_to_the_next_valence_band_eV": 0.0}, "structure": {"cell": {"a": 6.912, "c": 6.44}, "sites": [["Na", "1a", 0, 0, 0], ["Cd", "1d", "1/3", "2/3", 0.5], ["In", "1f", "2/3", "1/3", 0.5], ["Br", "6l", 0.3576, 0.0083, 0.7419]], "relaxed_in": "r²SCAN+rVV10", "starting_structure": "a calculated one from the Alexandria database"}, "ground_state": {"method": "r²SCAN+rVV10", "program": "dft", "energy_above_hull_meV_per_atom": 15, "magnetic_order": "none"}, "run_times": {"this_property": ["r²SCAN+rVV10 single point with band energies, 3 runs (9 atoms, 4×4×4 k-mesh): from 6 s (bands at 10 k-points) to 9 s (bands at 37 k-points) on 4 vCPUs (AMD EPYC), summing to 21 s.", "r²SCAN+rVV10 single point with band energies, 4 runs (9 atoms, 4×4×4 k-mesh): from 9 s to 20 s (both of those: bands at 320 k-points) on 16 vCPUs, summing to 56 s.", "BoltzTraP2, band interpolation and Boltzmann transport (9 atoms, 7 bands, 479 irreducible k-points): 27 s on 4 vCPUs (AMD EPYC).", "Together these used 18 vCPU-minutes."]}}